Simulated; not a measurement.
{"formula": "TiNbVAl", "space_group": "F-43m", "property": "magnetic ground state among collinear orders", "method": {"name": "r²SCAN", "program": "dft", "known_error": "On metals of V to Ni other than oxides and halides in our tests, it told rightly whether a magnet has a net moment or is an antiferromagnet in 82 of 96, made strong magnets' net moments 14% too large on average, and gave moments to 13 of 22 that have no magnetic order. Its competing phases and elements may have used any of our builds. Put on one zero, their energies agreed within 0.13 meV per atom in nine of ten, but about one magnetic run in fifty ended in another state."}, "notes": ["The moments are spins alone, and a site's is that within a sphere whose radius is about 0.4 of its atom's shortest bond.", "r²SCAN can give a metal moments that are too large, or that the real one lacks, and can choose the wrong order."], "caution": "Some of these results are doubtful; see the notes after them.", "structure": {"cell": {"a": 6.383}, "sites": [["Ti", "4a", 0, 0, 0], ["Nb", "4c", 0.25, 0.25, 0.25], ["V", "4b", 0.5, 0.5, 0.5], ["Al", "4d", 0.75, 0.75, 0.75]], "relaxed_in": "r²SCAN", "starting_structure": "a calculated one from the Alexandria database"}, "values": {"magnetic_order": "ferrimagnetic", "kind_of_order_is_decided_in_this_method": true, "net_moment_μB_per_formula_unit": 1.0, "magnetisation_T": 0.18, "site_moments_μB": {"Ti": -0.81, "Nb": -0.38, "V": 2.1}, "spin_polarisation_at_fermi_level_percent": -99, "whole_band_gap_of_the_insulating_spin_eV": 0.73, "list_of_orders": [{"order": "the ground state's order (spins opposed in all of the Ti–V pairs at 3.19 Å and none of the V–V pairs at 4.51 Å)", "energy_meV_per_magnetic_atom": 0}, {"order": "spins opposed in half of the V–V pairs at 4.51 Å (0.1 μB on Ti and 1.1 μB on V)", "energy_meV_per_magnetic_atom": 332}, {"order": "spins opposed in 1/3 of the Ti–V pairs at 3.19 Å and 2/3 of the V–V pairs at 4.51 Å (0.2 μB on Ti and 0.8 μB on V)", "energy_meV_per_magnetic_atom": 339}]}, "ground_state": {"method": "r²SCAN", "program": "dft", "energy_above_hull_meV_per_atom": 34}, "notes_on_the_results": {"notes": ["By their coarse meshes of k-points, the list's energies can be several meV off.", "The polarisation is averaged over about 0.1 eV, and is negative since it favours the minority spin.", "This is the lowest state found from eight collinear starts. The list's distances and energies, per V, are from rougher runs with fewer k-points, on the structure relaxed from parallel spins. Some spins of a parallel start turned over by themselves, so there is no relaxed parallel state to compare with. The list leaves out the state without moments, which lies at +349.", "It is a half-metal, with its gap in the majority spin."]}}